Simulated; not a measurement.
{"film": "amorphous SiO₂ with one OH group to six Si", "guest": "Cu", "charge": "0", "method": "Plane-wave PAW DFT in our DFT code, at Γ, in fixed periodic cells with one added atom of the guest. Many starts were proposed by a learned potential, and r²SCAN found every structure here, with a cutoff of 330 eV, coarse grids and a held total spin. Energies are single points at those structures, with a free spin and the program's search for lower electronic states, in r²SCAN, r²SCAN+rVV10 and PBEsol at 570 eV, and in HSE06 and DD-PBE0 at 510 eV. (The cutoffs are smooth, and the program's warnings quote their upper ends, 10% higher.) Another method may prefer another site, spin or path than r²SCAN's. DD-PBE0 is PBE0 with 1/ε∞ of exact exchange, here 0.47. A full shell with a wide gap was tested for a magnetic state only in r²SCAN. There is no spin–orbit coupling, and no thermal or zero-point term. A cell's highest filled and lowest empty Kohn–Sham levels are given where they lie at the guest, shifted for its images, which can put them outside the gap.", "cells": "The film is modelled by 5 periodic cells, with no surface, which were chosen from 12 for a low energy and a wide gap. Each was built from chosen groups, with no dangling bond, by Wooten, Winer and Weaire's bond switching on our own rough springs, at a chosen 2.15 g/cm³, so its chemistry is assumed, and a deposited film has more defects. The learned potential PET-MAD-S 1.6 then relaxed each, with or without a brief anneal, and kept whichever of 60 or more local disturbances lowered it, and r²SCAN+rVV10 relaxed it to zero stress. This record uses 3 of them.", "check_against_measurements": "This film and charge haven't been checked. In the method's main check, which it missed, singly charged ions' barriers in SiO₂ and As₂Se₃ were about a quarter too low. Six looser comparisons were from 56% too low to 31% too high, and four disputed or doubtful measurements were missed by factors of 2 to 9.", "known_errors": "Cells' barriers scatter by a median 21% of their mean. A missed chain leaves a barrier too high, and a missed site too low. Searched twice as hard from another seed, 11 barriers under 2.8 eV moved by a mean of 7% (37% at worst). Higher ones are usually too high: 11 moved by a mean of 12% (39% at worst), mostly downwards. The RPA, at r²SCAN's structures, differed from 113 full shells' barriers by a mean of 4%, and VASP's r²SCAN from 14 barriers by 1%. In cells four times as large, 9 barriers at charge +1 moved by a mean of 1.4%, and 3 other saddles weren't found again. Real films have rarer and deeper traps, and other defects, than a few small cells do.", "film_alone": {"atoms_in_a_cell": {"Si": 36, "O": 75, "H": 6}, "density_g_per_cm3": 2.2, "r²SCAN_permittivity_at_Γ_as_a_median_of_three_cells": {"static": 3.94, "optical": 2.13}, "gap_at_Γ_eV": {"r²SCAN": 6.36, "r²SCAN+rVV10": 6.23, "PBEsol": 5.64, "HSE06": 7.5, "DD-PBE0": 10.59}}, "definitions": "A cell's barrier is the highest top on the lowest chain of hops found that takes the guest from its lowest site to a site at least 10 Å away, and counts from the lowest site. The search, in r²SCAN, pulled the guest from the low sites in many directions, ran elastic bands between some of them, converged the saddles that mattered, and relaxed to both sides of each. The other methods were run only at the first site and r²SCAN's one or two highest tops, so they can miss their own highest. It's that atom's own barrier, with no field and no other defect. The charge is the whole cell's, and the barrier has no correction for its images. The film's strain energy is that of its atoms as they stand, with the guest taken away, over the untouched film. Its lasting change compares the last site with the first, each emptied and relaxed. Two of the film's atoms count as bonded up to 0.33 Å over their covalent radii's sum, unless both are Si, Ge, B or P and they share two or more N, O or C neighbours. A bond is listed as broken or made only if their distance also changes by over 0.5 Å, and a metal's contacts with metals, Si or Ge aren't listed.", "this_charge's_mean_energy_over_the_stablest_at_mid-gap_eV": {"r²SCAN": 1.07, "HSE06": 1.67}, "mean_barrier_eV": {"r²SCAN": 1.69, "r²SCAN+rVV10": 1.69, "PBEsol": 1.45, "HSE06": 1.64, "DD-PBE0": 1.95}, "methods_spread_percent_of_r²SCAN's": 30, "methods_agree_on_the_cells'_order": true, "rates": {"about": "log₁₀ of the rate a second of such a move, from each method's mean barrier, with an assumed prefactor of 10¹³ a second, no field, and the film and the charge unchanged. An error of 0.2 eV is 1.5 powers of ten at 400 °C.", "100 °C": {"r²SCAN": -9.8, "r²SCAN+rVV10": -9.8, "PBEsol": -6.6, "HSE06": -9.1, "DD-PBE0": -13.3, "r²SCAN's_slowest_and_fastest_cells": [-14.7, -3.4]}, "400 °C": {"r²SCAN": 0.3, "r²SCAN+rVV10": 0.3, "PBEsol": 2.1, "HSE06": 0.7, "DD-PBE0": -1.6, "r²SCAN's_slowest_and_fastest_cells": [-2.4, 3.9]}}, "by_cell": {"cell 1": {"search": "188 pulls and 8 bands met 126 sites and 23 converged saddles, in 10,365 force calls, of which the last 4,106 gained little or nothing.", "barrier_eV": {"r²SCAN+rVV10": 2.06, "PBEsol": 1.78, "HSE06": 2.0, "DD-PBE0": 2.43}, "r²SCAN": {"lowest_site": {"film's_bonds_changed": {"broken": {"O–H": 1}}, "neighbours_Å": "H 1.48, O 1.87, O 2.12, O 2.16", "guest's_Bader_charge_e": 0.97, "cell's_moment_μB": 1.0, "guest's_Hirshfeld_moment_μB": 0.67, "highest_filled_level": {"over_the_film's_valence_edge_eV": 2.27, "share_on_the_guest": 0.41}, "lowest_empty_level": {"over_the_film's_valence_edge_eV": 3.97, "share_on_the_guest": 0.62}, "film's_strain_energy_eV": 6.11, "atoms_within_3.6_Å_of_the_guest_xyz": "H 0.04 1.24 -0.80; O -0.24 -1.77 0.55; O 2.10 0.12 0.22; O -1.91 0.56 0.83; H -1.88 1.54 0.91; H 2.43 0.95 -0.16; O 0.59 1.76 2.11; Si -1.61 -2.39 1.03; O -0.07 -0.55 3.18; Si -3.23 -0.19 0.23; O -2.92 -1.76 0.26; Si 3.25 -0.93 0.80; Si 0.18 3.22 1.56"}, "highest_top": {"distance_from_the_lowest_site_Å": 6.2, "film's_bonds_changed_since_then": "none", "neighbours_Å": "H 1.48, O 2.01", "guest's_Bader_charge_e": 0.82, "cell's_moment_μB": 1.0, "guest's_Hirshfeld_moment_μB": 0.59, "lowest_empty_level": {"over_the_film's_valence_edge_eV": 2.25, "share_on_the_guest": 0.54}, "film's_strain_energy_eV": 6.64, "atoms_within_3.6_Å_of_the_guest_xyz": "H 1.27 0.75 -0.16; O -1.65 1.11 -0.26; O 1.33 -2.02 1.09; O -1.35 -0.26 -2.40; O 1.49 -2.01 -1.52; Si -2.06 1.12 -1.91; Si -2.08 2.45 0.76; Si 1.58 -2.99 -0.22; O 0.99 1.60 2.90; O -0.83 3.43 0.53"}, "hops": [{"top_eV": 1.76, "neighbours_at_the_top_Å": "H 1.47, O 1.88, O 2.19", "next_site_eV": 0.49, "neighbours_there_Å": "H 1.47, O 1.91, O 2.18, O 2.26", "guest_moves_Å": 3.4, "film's_largest_move_Å": 6.2, "lesser_sites_passed": 4}, {"top_eV": 1.73, "top_is": "the highest point of a pull or a band, as no saddle converged", "neighbours_at_the_top_Å": "H 1.48, O 2.04, O 2.12, O 2.39, O 2.39", "next_site_eV": 0.51, "neighbours_there_Å": "H 1.47, O 1.90, O 2.19, O 2.25", "guest_moves_Å": 0.0, "film's_largest_move_Å": 0.7}, {"top_eV": 1.78, "top_is": "the highest point of a pull or a band, as no saddle converged", "neighbours_at_the_top_Å": "H 1.48, O 2.03, O 2.14, O 2.19", "next_site_eV": 1.46, "neighbours_there_Å": "H 1.47, O 2.06, O 2.11, O 2.37", "guest_moves_Å": 3.8, "film's_largest_move_Å": 4.3}, {"neighbours_at_the_top_Å": "H 1.48, O 2.01", "next_site_eV": 1.39, "neighbours_there_Å": "H 1.47, O 2.09, O 2.09, O 2.31, O 2.41", "guest_moves_Å": 3.9, "film's_largest_move_Å": 2.6, "lesser_sites_passed": 2}, {"top_eV": 1.63, "neighbours_at_the_top_Å": "H 1.47, O 2.06, O 2.23", "next_site_eV": 1.06, "neighbours_there_Å": "H 1.46, O 2.00, O 2.00", "guest_moves_Å": 1.9, "film's_largest_move_Å": 1.5}, {"top_eV": 1.78, "neighbours_at_the_top_Å": "H 1.47, O 2.02, O 2.16, O 2.42, O 2.42", "next_site_eV": 1.35, "neighbours_there_Å": "H 1.48, O 2.03, O 2.07, O 2.12", "guest_moves_Å": 3.6, "film's_largest_move_Å": 5.1, "lesser_sites_passed": 1}], "film's_bonds_changed_at_the_end": "none", "lasting_change_in_the_film_eV": 2.03}}, "cell 2": {"search": "275 pulls and 13 bands met 146 sites and 17 converged saddles, in 10,661 force calls, of which the last 3,788 gained little or nothing.", "barrier_eV": {"r²SCAN": 1.22, "r²SCAN+rVV10": 1.22, "PBEsol": 0.93, "HSE06": 1.14, "DD-PBE0": 1.43}, "r²SCAN": {"lowest_site": {"film's_bonds_changed": {"broken": {"O–H": 1}}, "neighbours_Å": "H 1.48, O 1.85, O 2.24, O 2.29", "guest's_Bader_charge_e": 0.89, "cell's_moment_μB": 1.0, "guest's_Hirshfeld_moment_μB": 0.62, "highest_filled_level": {"over_the_film's_valence_edge_eV": 2.59, "share_on_the_guest": 0.4}, "lowest_empty_level": {"over_the_film's_valence_edge_eV": 4.27, "share_on_the_guest": 0.56}, "film's_strain_energy_eV": 5.9, "atoms_within_3.6_Å_of_the_guest_xyz": "H 0.95 0.95 0.64; O 0.97 -1.15 -1.08; O -1.70 -1.46 -0.16; O -1.80 1.41 0.06; H -1.35 -2.26 0.26; O -1.82 0.08 -2.19; Si -2.14 -1.45 -1.74; Si -2.40 1.41 -1.46; Si 1.98 -1.00 -2.28; O 0.21 -3.13 1.48; O -1.36 2.07 2.54; Si -2.39 2.29 1.32"}, "highest_top": {"distance_from_the_lowest_site_Å": 0.7, "film's_bonds_changed_since_then": "none", "neighbours_Å": "H 1.54, O 2.04", "guest's_Bader_charge_e": 0.45, "cell's_moment_μB": 1.0, "guest's_Hirshfeld_moment_μB": 0.4, "highest_filled_level": {"over_the_film's_valence_edge_eV": 3.7, "share_on_the_guest": 0.43}, "lowest_empty_level": {"over_the_film's_valence_edge_eV": 5.05, "share_on_the_guest": 0.34}, "film's_strain_energy_eV": 2.12, "atoms_within_3.6_Å_of_the_guest_xyz": "H 1.28 -0.85 -0.14; O -1.85 0.87 -0.05; O 0.86 -1.64 -1.16; H -1.19 -2.53 0.09; O -1.90 -0.60 -2.22; Si -2.49 0.74 -1.57; O -2.08 -2.39 -0.23; O -1.48 1.51 2.41; Si -2.51 1.74 1.19; Si 1.86 -1.58 -2.42; O 1.55 3.08 0.97"}, "hops": [{"top_eV": 1.22, "neighbours_at_the_top_Å": "H 1.54, O 2.04", "next_site_eV": 0.64, "neighbours_there_Å": "H 2.04, O 2.10", "guest_moves_Å": 1.3, "film's_largest_move_Å": 1.7, "lesser_sites_passed": 1}, {"top_eV": 1.06, "neighbours_at_the_top_Å": "O 2.11, O 2.49", "next_site_eV": 0.81, "neighbours_there_Å": "O 2.04", "guest_moves_Å": 3.6, "film's_largest_move_Å": 0.3}, {"top_eV": 1.01, "neighbours_at_the_top_Å": "O 2.01", "next_site_eV": 0.55, "neighbours_there_Å": "H 2.10, O 2.17, O 2.21", "guest_moves_Å": 5.0, "film's_largest_move_Å": 0.9, "lesser_sites_passed": 3}, {"top_eV": 1.15, "neighbours_at_the_top_Å": "O 2.28, O 2.54", "next_site_eV": 0.83, "neighbours_there_Å": "none (the nearest is O at 3.20)", "guest_moves_Å": 6.4, "film's_largest_move_Å": 0.8, "lesser_sites_passed": 2}], "film's_bonds_changed_at_the_end": {"made": {"O–H": 1}}, "lasting_change_in_the_film_eV": 0.0}}, "cell 3": {"search": "254 pulls and 7 bands met 129 sites and 22 converged saddles, in 10,190 force calls, of which the last 4,027 gained little or nothing.", "barrier_eV": {"r²SCAN": 1.8, "r²SCAN+rVV10": 1.78, "PBEsol": 1.64, "HSE06": 1.79, "DD-PBE0": 2.0}, "r²SCAN": {"lowest_site": {"film's_bonds_changed": {"broken": {"O–H": 2}, "made": {"O–H": 1}}, "neighbours_Å": "H 1.50, O 1.84, O 2.06", "guest's_Bader_charge_e": 0.87, "cell's_moment_μB": 1.0, "guest's_Hirshfeld_moment_μB": 0.58, "highest_filled_level": {"over_the_film's_valence_edge_eV": 2.04, "share_on_the_guest": 0.4}, "lowest_empty_level": {"over_the_film's_valence_edge_eV": 3.73, "share_on_the_guest": 0.53}, "film's_strain_energy_eV": 5.78, "atoms_within_3.6_Å_of_the_guest_xyz": "H -0.13 0.98 -1.13; O 1.49 0.07 1.08; O -1.78 -0.98 -0.35; H -2.38 -0.42 -0.85; O -1.64 -0.39 2.12; Si -2.24 -1.54 1.15; H 2.15 -1.46 1.59; Si 2.83 0.88 0.74; O 2.15 -1.00 -2.07; O 2.48 2.23 -0.12; O 0.00 -2.44 -2.55; O -1.47 -2.95 1.31"}, "highest_top": {"distance_from_the_lowest_site_Å": 5.0, "film's_bonds_changed_since_then": {"made": {"O–H": 1}}, "neighbours_Å": "H 1.45, O 2.00", "guest's_Bader_charge_e": 0.86, "cell's_moment_μB": 0.9, "guest's_Hirshfeld_moment_μB": 0.64, "lowest_empty_level": {"over_the_film's_valence_edge_eV": 1.83, "share_on_the_guest": 0.62}, "film's_strain_energy_eV": 6.45, "atoms_within_3.6_Å_of_the_guest_xyz": "H -0.05 0.38 1.40; O -0.02 0.13 -2.00; O 2.21 0.88 -1.02; O 1.12 -2.17 1.27; Si 1.31 1.08 -2.38; O -2.26 1.96 -0.17; O -2.94 -0.16 1.22; O -2.58 -0.40 -1.96; Si -1.38 -0.12 -2.97; O -0.18 3.51 -0.29"}, "hops": [{"top_eV": 0.71, "neighbours_at_the_top_Å": "H 1.48, O 1.86, O 2.25", "next_site_eV": 0.01, "neighbours_there_Å": "H 1.50, O 1.84, O 2.06", "guest_moves_Å": 0.0, "film's_largest_move_Å": 0.9, "lesser_sites_passed": 4}, {"top_eV": 0.63, "top_is": "the highest point of a pull or a band, as no saddle converged", "neighbours_at_the_top_Å": "H 1.55, O 1.82, O 2.24, O 2.24", "next_site_eV": -0.02, "neighbours_there_Å": "H 1.50, O 1.85, O 2.09, O 2.47", "guest_moves_Å": 0.3, "film's_largest_move_Å": 1.7, "lesser_sites_passed": 1}, {"top_eV": 1.8, "neighbours_at_the_top_Å": "H 1.45, O 2.00", "next_site_eV": 1.27, "neighbours_there_Å": "H 1.47, O 2.06, O 2.17, O 2.19, O 2.39", "guest_moves_Å": 5.3, "film's_largest_move_Å": 5.9, "lesser_sites_passed": 3}, {"top_eV": 1.66, "neighbours_at_the_top_Å": "H 1.47, O 2.09, O 2.09, O 2.33", "next_site_eV": 0.92, "guest_moves_Å": 5.2, "film's_largest_move_Å": 4.9, "lesser_sites_passed": 4}, {"top_eV": 1.59, "neighbours_at_the_top_Å": "H 1.47, O 1.97, O 1.97, O 2.06", "next_site_eV": 1.05, "neighbours_there_Å": "H 1.50, O 2.00, O 2.01, O 2.02, O 2.54", "guest_moves_Å": 3.1, "film's_largest_move_Å": 4.7, "lesser_sites_passed": 1}, {"top_eV": 1.44, "next_site_eV": 0.26, "neighbours_there_Å": "H 1.51, O 1.85, O 1.98", "guest_moves_Å": 3.3, "film's_largest_move_Å": 3.7}], "film's_bonds_changed_at_the_end": {"broken": {"O–H": 1}, "made": {"O–H": 1}}, "lasting_change_in_the_film_eV": 0.0}}}, "doubts": ["Some of these results are doubtful; see the notes after them."], "notes_on_the_results": {"doubts": ["In cell 1 the guest leaves the film damaged, so a lower way probably exists, which may be a collective one."]}, "run_times": ["further relaxations at one charge, in r²SCAN at the searches' cutoff, in our DFT code, 3 runs (118 atoms): 94 to 100 s each on one H200.", "a stretch of the search for hops, in r²SCAN at the searches' cutoff, in our DFT code, 3 runs (118 atoms): 1,878 to 2,175 s each on one H200.", "bands that could complete a lower chain, in r²SCAN at the searches' cutoff, in our DFT code (118 atoms): 42 s on one H100.", "single points in r²SCAN, with the search for lower states, in our DFT code, 11 runs (117 to 118 atoms): 53 to 825 s each on 8 vCPUs (AMD EPYC, Intel Xeon).", "single points in r²SCAN, then r²SCAN+rVV10, then PBEsol, with the search for lower states, in our DFT code, 8 runs (118 atoms): 177 to 388 s each on 8 vCPUs (AMD EPYC, Intel Xeon).", "single points in HSE06, then DD-PBE0, with the search for lower states, in our DFT code, 8 runs (118 atoms): 27 to 48 s each on one H200.", "relaxations of the film with the guest taken out, in r²SCAN at the searches' cutoff, in our DFT code, 3 runs (117 atoms): 355 to 1,015 s each on 4 vCPUs (AMD EPYC, Intel Xeon)."]}